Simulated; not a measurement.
{"formula": "Sr2Sb2O7", "space_group": "Imma", "property": "barrier to an ion's migration", "of": {"ion": "Sr", "charge": 2, "mechanism": "vacancy", "path": "the easiest"}, "method": {"name": "HSE06 in a supercell, on paths from nudged elastic bands in the learned potential PET-MAD", "program": "The DFT code, with UPET 0.3.1 and ASE 3.30 for the paths", "known_error": "In our tests on 21 barriers of charged defects in insulators, nearly all of them vacancies, HSE06 missed the measured one by 0.16 eV on average and was too low in 17, where r²SCAN missed by 0.13 eV."}, "notes": ["The barrier is the least energy, above the lowest form of one isolated vacancy, at which the hops that were found join into an endless path. The energy to make the vacancy, its binding to other defects, and zero-point motion are left out.", "The supercell has 88 atoms and repeats every 10.7 Å, with the crystal's lattice held. The vacancy is made by removing Sr²⁺, against a uniform background charge, so no polaron goes with it. The lattice is r²SCAN's, and HSE06's own could give another barrier. The potential has no notion of charge, so its own energies may be those of another charge.", "The potential's own figures and the size corrections come from structures that the learned potential PET-MAD relaxed and DFT didn't. The potential was trained on r²SCAN, and has no notion of charge.", "Each energy has its own size correction, for the strain between the defect and its periodic copies, which the potential finds in a cell of 176 atoms. By a sum over point charges, the charge's interaction with its copies makes the barrier too high by about 0.6 eV divided by the static permittivity, which wasn't calculated.", "HSE06 samples the supercell's whole zone with one special k-point.", "An element's sites are numbered in the order in which the structure lists them.", "The search follows a limited number of forms and hops, and can miss a lower path.", "Fixed settings of the search for hops, unless a run says otherwise: BFGS relaxes the defect's forms to 0.015 eV/Å or for 150 steps, whichever comes first. Each hop is first relaxed halfway along, in up to 5 of the roomiest ways past the atoms in between. Only hops that may bear on a barrier, and a few more, get a band, by one of those ways. Another way gets one only if its middle lies below that band's top, so a lower way can be missed. A band starts with 5 to 9 images between its ends, and has springs of 1 eV/Å² and the improved tangent. FIRE moves it to 0.3 eV/Å or for 25 steps, and then, with its top image climbing and looser limits for the others, to 0.04 eV/Å or for 80 steps. A band that passes a resting place is split there. A top image that hasn't settled is then moved on its own, by BFGS. A hop is given up if its ends relax to other places, if over 0.12 eV/Å is left on its top image, or if an atom jumps over 2.2 Å between images. In a larger cell BFGS relaxes each form and saddle to 0.01 eV/Å or for 110 steps, with a saddle kept from moving along its unstable mode, or along its band if none is found. It counts as lost there if its fastest atom's distance to one of its 4 nearest neighbours changes by over 0.3 Å. Any band still running 120 minutes into the search is stopped, and so is any relaxation at 180 minutes.", "Fixed settings of the denser bands in PET-MAD: up to 12 hops that still have no saddle, and may decide the easiest path or the barrier that was asked for, get such bands from two starts, and keep the lower. Those have 7 to 35 images between their ends, whatever number the run has set, and springs of 5 eV/Å². FIRE moves them whole for up to 250 steps, and only then do their top images climb, by BFGS. They are given up 220 minutes into the search, and in this potential the search's other two limits on time are 180 minutes longer than usual.", "Fixed settings of DFT's correction of a hop: it takes up to 10 quasi-Newton steps, which start from the potential's force constants and move no atom over 0.2 Å. They end once the next is predicted to change the energy by under 0.02 eV, or 0.06 after the last that is allowed, and that change is added. A saddle whose first forces reach 0.15 eV/Å (rms) is also tested by a step off it, if any step is left. HSE06 takes its own such steps after the semilocal functional's, from that one's geometry and force constants wherever it has settled the cell.", "The values leave out spin–orbit coupling.", "The remaining notes are on the crystal's structure and ground state.", "The gap in r²SCAN is typically 20 to 30% too narrow, by our tests."], "structure": {"cell": {"a": 7.483, "b": 10.4, "c": 7.713}, "sites": [["Sr", "4a", 0, 0, 0], ["Sr", "4c", 0.25, 0.25, 0.25], ["Sb", "4b", 0, 0, 0.5], ["Sb", "4d", 0.25, 0.25, 0.75], ["O", "4e", 0, 0.25, 0.8467], ["O", "8h", 0, 0.0913, 0.2819], ["O", "16j", 0.203, 0.1188, 0.5695]], "relaxed_in": "r²SCAN", "starting_structure": "a calculated one from the Materials Project"}, "values": {"barrier_eV": 1.71, "path_crosses_the_crystal": "in all three directions", "hops_calculated_in_DFT": [{"between": "Sr2 and Sr1", "length_Å": 3.74, "direction": "along ⟨111⟩", "saddle_above_the_lowest_form_eV": 1.71}], "neighbours_of_the_moving_ion": {"at_the_limiting_saddle": "2 O at 2.20 to 2.33 Å, 3 more O at 2.63 Å and 3 Sb at 3.15 to 3.67 Å", "nearest_other_atom_there": "O at 3.35 Å", "nearest_O_there_had_they_not_moved": "1.70 to 1.83 Å", "nearest_O_when_it_is_on_its_lattice_site": "6 at 2.37 to 2.60 Å"}, "size_correction_in_the_barrier_eV": -0.04, "by_the_learned_potential_alone": {"barrier_eV": 1.73, "energies_along_the_limiting_hop_without_size_correction_eV": [0.0, 0.23, 0.82, 1.48, 1.78, 1.44, 0.85, 0.36, 0.16], "limiting_hop_bows_by_Å": 0.2}}, "ground_state": {"method": "r²SCAN", "program": "dft", "energy_above_hull_meV_per_atom": 0, "magnetic_order": "none"}, "notes_on_the_results": {"notes": ["As the potential relaxes it, without DFT, the vacancy is lowest at Sr2. It is 0.21 eV higher at Sr1.", "For comparison, r²SCAN by the DFT code puts the limiting saddle 1.73 eV above the same form of the vacancy, with the same correction for the cell's size, where HSE06 has 1.71. r²SCAN's forces were already small for the vacancy, which it left as the potential had relaxed it.", "On the vacancy as the potential had relaxed it, HSE06 found forces of 0.16 eV/Å (rms), and took 1 step, which moved atoms by up to 0.04 Å. On the saddle as r²SCAN had relaxed it, HSE06 found forces of 0.12 eV/Å (rms), and took 1 step, which moved atoms by up to 0.04 Å.", "Of 4 candidate hops, the potential has a finished band for 2. The search dropped 1 of the 4 beforehand, for lying over about 5 eV halfway or for sliding to another resting place. With no correction for the cell's size, it has the limiting hop's top at 1.78 eV. The lowest hop that this calculation left to the potential is one from Sr2 to Sr2, of 3.74 Å along a, with its top at 2.51 eV. Those with no finished band include one from Sr1 to Sr1, of 5.20 Å along b, whose roughly relaxed middle lies at 4.97 eV.", "In the supercell the potential has 1.78 eV for the saddle that limits its own easiest path, and on the same structures, with no atom moved, a second potential, PET-OMat, has 1.63 eV."]}, "run_times": {"this_property": ["HSE06 single point, 5 runs: from 16 s (22 atoms, 16 k-points) to 2.4 min (87 atoms, 1 k-point, charged cell) on 16 vCPUs, summing to 7.2 min.", "r²SCAN single point, 4 runs: from 10 s (22 atoms, 16 k-points) to 44 s (87 atoms, 1 k-point, charged cell) on 4 vCPUs (Intel Xeon), summing to 2.2 min.", "The learned potential PET-MAD, relaxations and nudged elastic bands for a vacancy's hops, then single points of the smaller cell in PET-OMat (87 atoms, at least 2 paths, minima and saddles relaxed again with 175 atoms): 2.9 min on 16 vCPUs (Intel Xeon).", "The learned potential PET-MAD, finite-difference Hessian to precondition DFT's steps, 2 runs (87 atoms): 69 to 71 s each on 4 vCPUs (AMD EPYC).", "Together these used 3.0 vCPU-hours."]}}